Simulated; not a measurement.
{"formula": "C14H16O4Se", "space_group": "C2/c", "property": "electric field gradients and quadrupole couplings", "method": {"name": "r²SCAN+rVV10", "program": "dft", "known_error": "In our tests on 74 crystals, 83 quadrupole couplings of various elements lay typically 10% from the measured ones, and within 25% four times in five, though small ones can be far off."}, "notes": ["The gradients are for atoms at rest. Vzz is the tensor's principal value of largest size. A coupling is the size of eQVzz/h, for the isotope's tabulated quadrupole moment Q (Stone, IAEA, INDC(NDS)-0833, 2021). A site's number counts its element's sites in the structure's order.", "Our tests had no ²H. Where water or a CH₃, NH₃ or NH₄ group turns, a measured coupling is an average, and can be far smaller.", "The remaining notes are on the crystal's structure and ground state.", "In a crystal of molecules, the gap in r²SCAN+rVV10 was typically 35 to 45% narrower than by G₀W₀ in our tests."], "caution": "Some of these results are doubtful; see the notes after them.", "values": {"sites": {"C1": {"Vzz_1e21_V_per_m2": 3.3, "asymmetry": 0.85}, "C2": {"Vzz_1e21_V_per_m2": 2.63, "asymmetry": 0.39}, "C3": {"Vzz_1e21_V_per_m2": -3.33, "asymmetry": 0.14}, "C4": {"Vzz_1e21_V_per_m2": 0.99, "asymmetry": 0.62}, "C5": {"Vzz_1e21_V_per_m2": 1.2, "asymmetry": 0.02}, "C6": {"Vzz_1e21_V_per_m2": 1.02, "asymmetry": 0.97}, "C7": {"Vzz_1e21_V_per_m2": -0.63, "asymmetry": 0.97}, "H1": {"Vzz_1e21_V_per_m2": 2.7, "asymmetry": 0.04, "isotope": "2H", "quadrupole_coupling_size_MHz": 0.187, "highest_NQR_line_MHz": 0.142}, "H2": {"Vzz_1e21_V_per_m2": 2.65, "asymmetry": 0.03, "isotope": "2H", "quadrupole_coupling_size_MHz": 0.183, "highest_NQR_line_MHz": 0.139}, "H3": {"Vzz_1e21_V_per_m2": 2.77, "asymmetry": 0.04, "isotope": "2H", "quadrupole_coupling_size_MHz": 0.192, "highest_NQR_line_MHz": 0.145}, "H4": {"Vzz_1e21_V_per_m2": 2.64, "asymmetry": 0.02, "isotope": "2H", "quadrupole_coupling_size_MHz": 0.182, "highest_NQR_line_MHz": 0.138}, "H5": {"Vzz_1e21_V_per_m2": 2.72, "asymmetry": 0.02, "isotope": "2H", "quadrupole_coupling_size_MHz": 0.188, "highest_NQR_line_MHz": 0.142}, "H6": {"Vzz_1e21_V_per_m2": 2.75, "asymmetry": 0.02, "isotope": "2H", "quadrupole_coupling_size_MHz": 0.19, "highest_NQR_line_MHz": 0.144}, "H7": {"Vzz_1e21_V_per_m2": 2.75, "asymmetry": 0.04, "isotope": "2H", "quadrupole_coupling_size_MHz": 0.19, "highest_NQR_line_MHz": 0.145}, "H8": {"Vzz_1e21_V_per_m2": 2.73, "asymmetry": 0.01, "isotope": "2H", "quadrupole_coupling_size_MHz": 0.189, "highest_NQR_line_MHz": 0.142}, "O1": {"Vzz_1e21_V_per_m2": 10.9, "asymmetry": 0.32, "Vzz_axis": "at 22° to its shortest bond (to C)", "isotope": "17O", "quadrupole_coupling_size_MHz": 6.77, "highest_NQR_line_MHz": 1.99}, "O2": {"Vzz_1e21_V_per_m2": -14.8, "asymmetry": 0.06, "Vzz_axis": "at 88° to its shortest bond (to C)", "isotope": "17O", "quadrupole_coupling_size_MHz": 9.14, "highest_NQR_line_MHz": 2.74}, "Se": {"Vzz_1e21_V_per_m2": 46.3, "asymmetry": 0.74}}}, "structure": {"cell": {"a": 14.76, "b": 8.5, "c": 10.358, "beta": 112.37}, "sites": [["C", "8f", 0.047, 0.1788, 0.0241], ["C", "8f", 0.0469, 0.255, 0.5612], ["C", "8f", 0.0807, 0.2325, 0.6992], ["C", "8f", 0.1005, 0.3516, 0.4925], ["C", "8f", 0.1676, 0.3101, 0.8041], ["C", "8f", 0.1996, 0.4467, 0.7348], ["C", "8f", 0.2032, 0.3923, 0.5963], ["H", "8f", 0.0576, 0.4581, 0.4489], ["H", "8f", 0.1016, 0.2861, 0.4019], ["H", "8f", 0.1501, 0.3509, 0.892], ["H", "8f", 0.1478, 0.4556, 0.2169], ["H", "8f", 0.2276, 0.2255, 0.8479], ["H", "8f", 0.2372, 0.4806, 0.5525], ["H", "8f", 0.2286, 0.013, 0.1942], ["H", "8f", 0.2498, 0.2878, 0.616], ["O", "8f", 0.0865, 0.0957, 0.9509], ["O", "8f", 0.0853, 0.1917, 0.1509], ["Se", "4e", 0, 0.917, 0.25]], "relaxed_in": "r²SCAN+rVV10", "starting_structure": "a measured one from the Crystallography Open Database"}, "ground_state": {"method": "r²SCAN+rVV10", "program": "dft", "energy_above_hull_meV_per_atom": 190, "magnetic_order": "none"}, "notes_on_the_results": {"notes": ["By Löwdin's projections, O1's p orbital along the axis of Vzz holds 1.39 electrons, and the two across it 1.70 each on average; O2's p orbital along the axis of Vzz holds 1.82 electrons, and the two across it 1.48 each on average. These counts move charge from anions to cations, so they compare only between sites with like neighbours, and to about 0.03 electron. In our tests such counts followed large changes of a gradient, but not always those of about 10%.", "Where the asymmetry is near 1, Vzz's sign and axis say little."]}, "run_times": {"this_property": ["r²SCAN+rVV10 single point with electric field gradients (70 atoms, 72 k-points): 21 s on 16 vCPUs (AMD EPYC).", "r²SCAN+rVV10 single point (70 atoms, 72 k-points): 25 s on 16 vCPUs (AMD EPYC).", "Together these used 12 vCPU-minutes."]}}